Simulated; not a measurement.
{"title": "Electromigration: the electrons' wind on dissolved Zn as it jumps into a vacancy of Ru", "method": "Plane-wave PAW DFT, at 570 eV with a Fermi–Dirac smearing of 0.1 eV and no spin–orbit coupling, in a cell of 72 sites at the cold lattice. r²SCAN relaxed this named jump's ends, from shaken starts, and its path, by a nudged elastic band of five images, and searched its start and top for lower electronic states. Other routes through the crystal weren't searched here. On a spline through that band, and with no further relaxation, 9 images (half of them by symmetry) gave self-consistent Hamiltonians on 6×6×6 k-points, which the program projected on s, p and d orbitals on 2×2×2. The highest energy is that of a parabola through the top three. The wind is from our own script, and not from that program. It sets each Hamiltonian into the infinite crystal, solves for the scattered waves at the Fermi level (broadened by 0.06 eV) to all orders, fills them as a current would with one relaxation time for all, and sums their work on the atom and its yielding neighbours. Between images it interpolates the Hamiltonians by a cubic, and takes more points of that wherever the force peaks. PBEsol, RPBE and LAK take the same path, scaled to each one's own volume of the crystal, and start from the same spin state. This is a jump in the bulk, whereas atoms in a thin line mostly move along its boundaries and faces. LAK's energies aren't given.", "our tests": "From cells of 64 sites to ones of 108 or 125, r²SCAN's K changed by 1 to 11% for the own atoms of Al, Cu and Mo, by 9 µΩ·cm (over half of a value near zero) for Rh's, and by 40% for Ni in NiAl. From about 100 sites to twice as many, it changed by 7% for that jump and by 4% for one of Al in CuAl2. Twice as many images changed it by 2% or less for Mn in Cu and Nb in Al3Nb, by 3 and 12 µΩ·cm (17% and nearly all, of values near zero) for Ir in IrAl and Rh in RhSi, and by 6 to 48% for Co in Cu, Rh, Ir, W and Co2Si, whose electronic state seems to switch on the way. A band of 11 images changed it by at most 5% in five crooked jumps, and twice the broadening raised Mo's by 11%. On unrelaxed jumps in PBEsol, a rough second route through the program's own linear response gave the force at the top within about 15% in Cu and Al and 35% in Mo. The single relaxation time is untested, and matters most where electrons and holes nearly cancel.", "lab check": "This method missed its lab check. Against 14 firmly measured effective charges times resistivities, nearly all in noble or simple metals, the main method had the wrong sign in 1 (sodium, whose cold cell distorted), and erred by a factor of 1.7 on average, with a wrong sign counted as tenfold. Against 14 less certain ones it had the wrong sign in 4, and the factor was 3.3. In transition metals its sign was wrong in 3 of 4. Most measurements include the direct force, and laboratories differ severalfold. We found none for Ru, Mo, Rh, Ir, W or a compound.", "host": {"formula": "Ru", "structure": "hcp", "space group": "P6_3/mmc (194)", "a, b and c in r²SCAN, Å": [2.705, 2.705, 4.264]}, "jump": {"sites": "from the Ru site to another", "length, Å": 2.7, "in units of a, b and c": [1.0, 1.0, 0.0], "its path, in r²SCAN": "With its copies this jump leads only within layers."}, "result": {"about": "K is the current's work over the whole jump, divided by the jump's length, the charge e and the current density. It's negative where the atom is pushed along the electrons' flow, towards the anode, and K over the metal's resistivity is the wind's part of this jump's effective charge Z*. The field's direct force isn't in it. An element's measured Z* combines all the jumps that carry it through the crystal, and a solute's also has the flow of vacancies around it.", "the wind's coefficient K, in µΩ·cm, for a current along the jump": {"r²SCAN": 37, "PBEsol": 36, "RPBE": 38, "LAK": 38}, "K with the Fermi level 0.05 eV lower and higher, in r²SCAN": [37, 36], "direction": "As calculated, with the current along the jump, the wind pushes it against the electrons' flow in each method, and their range is 5% of their mean. K's real sign may be the opposite, since this method often had the wrong sign against the few, uncertain measurements in transition metals.", "the size of its mean force at 10 MA/cm², in r²SCAN, eV/µm": 0.037, "the highest energy over the start, with no current, eV": {"r²SCAN": 0.87, "PBEsol": 0.92, "RPBE": 0.8}, "rates": {"about": "The common logarithm of (kT/h) exp(−E/kT), per second, for this jump once the vacancy is there, with the highest energy as E. The prefactor is assumed, so it may be a power of ten or two off. In our tests, larger cells changed such barriers by up to 7%, or by up to about 2.5 powers of ten at 105 °C.", "105 °C": {"r²SCAN": 1.3, "PBEsol": 0.6, "RPBE": 2.2}, "400 °C": {"r²SCAN": 6.6, "PBEsol": 6.3, "RPBE": 7.2}}}, "along the path, in r²SCAN": {"the atom's progress along the jump at each image, Å": [0.05, 0.37, 0.69, 1.02, 1.35, 1.69, 2.02, 2.34, 2.65], "energy at each image, eV": [0.0, 0.16, 0.49, 0.77, 0.87, 0.77, 0.49, 0.16, 0.0], "K in each stretch between images, µΩ·cm": [58, 45, 30, 21, 21, 30, 45, 58], "its nearest atoms in r²SCAN, Å": {"at the start": ["4 Ru at 2.65", "3 Ru at 2.69", "1 Ru at 2.71", "1 Ru at 2.73", "1 Ru at 2.75", "1 Ru at 2.81"], "at the top": ["1 Ru at 2.39", "2 Ru at 2.45", "1 Ru at 2.52", "4 Ru at 2.86"]}, "the whole defect's resistivity, µΩ·cm per at.%": {"by our script, with Ziman's formula, along the jump": {"at the start": 10.4, "at the middle image": 11.1}, "at the start, as a mean over directions": {"by that formula": 11.1, "by the program's own solver, in r²SCAN": 10.8}}}, "series": ["The electrons' wind on dissolved Zn in conductors for wiring", "The electrons' wind on atoms that jump 2.70 Å into a vacancy of Ru"], "structures, in r²SCAN": {"crystal": {"primitive vectors, Å": [[2.7045, 0.0, 0.0], [-1.3523, 2.3422, 0.0], [0.0, 0.0, 4.2635]], "atoms, Å": ["Ru 0 1.5615 1.0659", "Ru 1.3523 0.7807 3.1976"], "supercell, in primitive vectors": [[2, 4, 0], [-4, -2, 0], [0, 0, 3]]}, "the jump's two sites, Å": [[0.0, 1.5615, 1.0659], [1.3523, 3.9036, 1.0659]], "the atom and its nearest at the start, from its first site": ["Zn 0.017 0.053 0", "Ru 0.015 1.584 2.163", "Ru 0.015 1.584 -2.163", "Ru 1.352 -0.761 2.145", "Ru 1.352 -0.761 -2.146", "Ru -1.347 -0.791 2.156", "Ru -1.346 -0.791 -2.156", "Ru -1.365 2.36 -0.001", "Ru 2.729 0.008 0", "Ru -2.708 0.002 0", "Ru 1.346 -2.353 0", "Ru -1.371 -2.386 0", "Ru 2.669 1.577 2.12", "Ru 2.669 1.577 -2.12", "Ru -2.708 1.554 2.132", "Ru -2.708 1.553 -2.132", "Ru -0.002 -3.116 2.126", "Ru -0.002 -3.116 -2.126", "Ru -0.001 0.007 4.256", "Ru -0.001 0.007 -4.256"], "the atom and its nearest at the top, from its first site": ["Zn 0.796 1.107 0", "Ru 2.866 -0.093 0", "Ru -0.039 1.584 -2.257", "Ru -0.039 1.584 2.257", "Ru -1.386 2.363 0", "Ru 2.666 1.566 2.113", "Ru 2.666 1.566 -2.114", "Ru 1.329 -0.749 2.112", "Ru 1.33 -0.75 -2.113", "Ru 4.054 2.344 0", "Ru 1.351 -2.34 0", "Ru 1.371 3.868 2.127", "Ru 1.372 3.868 -2.126", "Ru -1.314 -0.782 -2.127", "Ru -1.314 -0.782 2.128", "Ru 0.031 4.662 -0.001", "Ru -2.669 -0.014 0", "Ru 2.731 4.699 0", "Ru -1.351 -2.37 0"]}, "run_times": ["r²SCAN relaxation of the perfect crystal (2 atoms): 9 s on 8 vCPUs (AMD EPYC).", "r²SCAN relaxations and nudged elastic band in the DFT code (71 atoms): 6,346 s on 16 vCPUs (Intel Xeon 6975P-C).", "r²SCAN single points along a jump, with their models in local orbitals, in the DFT code (71 atoms): 2,132 s on 16 vCPUs (Intel Xeon).", "PBEsol stresses of the perfect crystal, for its volume, in the DFT code (2 atoms): 14 s on 8 vCPUs (AMD EPYC).", "PBEsol single points along a jump, with their models in local orbitals, in the DFT code (71 atoms): 1,813 s on 16 vCPUs (Intel Xeon).", "RPBE stresses of the perfect crystal, for its volume, in the DFT code (2 atoms): 15 s on 8 vCPUs (AMD EPYC).", "RPBE single points along a jump, with their models in local orbitals, in the DFT code (71 atoms): 1,600 s on 16 vCPUs (AMD EPYC).", "LAK stresses of the perfect crystal, for its volume, in the DFT code (2 atoms): 19 s on 8 vCPUs (AMD EPYC).", "LAK single points along a jump, with their models in local orbitals, in the DFT code (71 atoms): 1,988 s on 16 vCPUs (AMD EPYC).", "r²SCAN residual resistivity in the DFT code (71 atoms): 575 s on 16 vCPUs (Intel Xeon)."]}